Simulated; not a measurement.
{"formula": "Sr2NiO3F", "space_group": "I4mm", "property": "optical response and colour of a metal", "method": {"name": "r²SCAN+U (U = 2.4 eV on Ni)", "program": "dft", "known_error": "In our tests on 21 metals, its reflectance near 633 nm missed the measured one by 4 percentage points in the median, but by 19 to 28 in copper, TiN and AuAl₂, and in an earlier test by 38 in VN."}, "notes": ["The spectrum is that of independent particles, without local fields or spin–orbit coupling. The free electrons' damping isn't calculated, but taken as 0.1 eV. The transitions between bands are smeared by 0.1 eV, and their lifetimes, which would smooth peaks and dips, are left out.", "A reflectance is a flat surface's at normal incidence, and the colour is that of its mirror reflection in daylight. They and ε are means over polarisations. The film is free-standing and has that mean ε, and the sunlight is AM1.5G. The sphere is far smaller than the wavelength, and a value for a range is a mean over photon energy. The dip is the lowest clear local minimum from 390 to 750 nm, and its place is only rough.", "These are the figures of the magnetic order that is given, and can change much with that order. The plasma energy and colour can be far off if the moments are false.", "The remaining notes are on the crystal's structure and ground state.", "r²SCAN+U can choose the wrong magnetic order, or give one to a crystal that really has none."], "caution": "Some of these results are doubtful; see the notes after them.", "values": {"unscreened_plasma_energy_of_free_electrons_eV": null, "polarisation_of_plasmon_and_onset": "none, as they are those of the mean ε", "lowest_plasmon_eV": null, "interband_onset_eV": null, "reflectance_percent": {"450 nm": 12, "550 nm": 14, "633 nm": 8, "650 nm": 8}, "permittivity_at_633_nm": {"ε1": 2.8, "ε2": 0.95}, "dip_in_reflectance": {"wavelength_nm": 650, "reflectance_percent": 8}, "interband_ε2": {"0.5 eV": 10, "0.75 eV": 15, "1 eV": 5.7, "1.25 eV": 2.6, "1.5 eV": 1.9, "2 eV": 0.91, "3 eV": 2.4, "5 eV": 1.4}, "colour_CIELAB": {"L*": 42, "a*": -12, "b*": -2, "C*": 12}, "sunlight_absorbed_by_an_opaque_piece_percent": 80, "daylight_through_a_10_nm_film_percent": 83, "width_of_hyperbolic_range_eV": 0.06, "absorption_of_a_small_sphere_in_water_um2_per_um3": {"400 to 700 nm": 9.5, "700 to 1350 nm": 14}, "mean_interband_ε2_from_800_to_2500_nm": 7.1}, "structure": {"cell": {"a": 3.774, "c": 13.013}, "sites": [["Sr", "2a", 0, 0, 0], ["Sr", "2a", 0, 0, 0.2741], ["Ni", "2a", 0, 0, 0.6194], ["O", "2a", 0, 0, 0.4674], ["O", "4b", 0, 0.5, 0.1408], ["F", "2a", 0, 0, 0.8106]], "relaxed_in": "r²SCAN+U (U = 2.4 eV on Ni)", "starting_structure": "a calculated one from the Materials Project"}, "ground_state": {"method": "r²SCAN+U", "program": "dft", "energy_above_hull_meV_per_atom": 36, "magnetic_order": "ferromagnetic", "kind_of_order_is_decided_in_this_method": false}, "notes_on_the_results": {"notes": ["In this method it is a semimetal, whose few free carriers depend on how the Fermi level is smeared. Their plasma energy comes out about 0.9 eV (1.1 across c and 0.2 along c), which is too rough to count as a value, and the plasmon gets none either.", "Up to 8 eV, the mean ε₂ of the transitions between bands has 6 peaks, of which the lowest in energy and the most prominent are 15 at 0.8 eV, 2.8 at 3.1 eV, 2.3 at 5.2 eV and 2.9 at 7.6 eV. It is already over 1 at 0.3 eV, the lowest energy that is looked at, so no onset is given. But it falls under 1 higher up. Counting only energies below 5 eV, it stays there longest from 4.45 eV, and that stretch ends at 4.72 eV.", "At 633 nm, depending on the polarisation, it reflects 8% across c and 10% along c, a contrast of 2 points.", "Between 0.5 and 5 eV, a small sphere of it in water absorbs with its most prominent peak at 1.16 eV, where its cross-section for each volume is 24 μm² per μm³ and ε is −2.8 + 3.5i for the polarisation that absorbs most. The sphere's plasmon needs ε₁ near −3.5 and a small ε₂.", "From 1.03 eV to 1.09 eV the crystal is hyperbolic: ε₁ is negative for one polarisation and positive for another, and in both larger in size than ε₂. The loss matters least at 1.04 eV, where ε is −6.2 + 6.0i across c and 3.9 + 1.7i along c. Its lower end is set by the negative ε₁, and just beyond it ε is −6.8 + 6.9i across c. Its upper end is set by the negative ε₁, and just beyond it ε is −4.4 + 4.4i across c.", "The remaining notes are on the crystal's structure and ground state.", "The magnetic order is undecided, since the lowest states are too close to rank with confidence.", "The Ni ions lie on a symmetry axis and, by a rough count from the net moment, may have their d level partly filled. Uniform strains that split it led to no clearly lower state, but no run started from a Jahn–Teller distortion that alternates from ion to ion. So r²SCAN+U could have missed a gap that needs such a distortion, or an order of the orbitals or charges.", "The crystal comes out as a metal with its U, which suits insulators: a U favours moments, and an order of charges or orbitals that would open a gap can be missed."]}, "run_times": {"this_property": ["r²SCAN+U single point with independent-particle optics (7 atoms, 972 k-points, 486-point k-mesh for the optics, 78 bands, k·p interpolation between the k-points, spin-polarised): 1.8 min on 4 vCPUs (AMD EPYC)."]}}